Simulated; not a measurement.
{"formula": "LiBaCoF6", "space_group": "P2_1/c", "property": "orbital make-up of the electronic states", "method": {"name": "r²SCAN+U (U = 2.3 eV on Co), with Löwdin's projections of the states", "program": "our DFT code", "known_error": "In our tests on eleven compounds of Cr to Ni, VASP's U, which acts on other orbitals than our DFT code's, gave the d states 1 to 9 points more of the valence edge, in one made the lowest empty state another band's, and moved the d states' centre up by up to 0.4 eV and the anion's p down by up to 0.6 in the five where those were compared, while another choice of orbitals often changes a share by 10 to 60% of itself."}, "notes": ["Our DFT code projects the states on free atoms' orbitals, made orthogonal by Löwdin's method, and our own script averages over energy, so counts and shares are approximate.", "A shell's centre is the mean energy of the middle 80% of its filled states, over all its element's atoms, and its marks are the means around their 10% and 90% points. Its count includes its share of the bonds, so a formally empty shell has one too.", "What a shell has below the lowest energy that is counted, as in the 2s bands of N, O and F, is left out, so its count can be short.", "Energies are from the valence-band top, and states are counted down to −12 eV, or −17 for Ba 5p. A shell may have gaps between its marks, so its centre is a mean and needn't be a level. Weight in a distant band can pull a mark far out, and the centre too.", "The U lowers the filled states of the shell that it acts on and raises the empty ones, so these figures depend on its size.", "The shares of the highest filled and the lowest empty state are means over any states that are degenerate with them. Those within 0.3 eV can differ, since a flatter band nearby can outweigh that state.", "The rest of the states lies in shells that aren't named, such as most elements' outer s, or in no orbital, as between the atoms. Most metals' empty p shells aren't projected on, so their neighbours' counts and shares take in part of that weight.", "The empty d shell of Ba is projected on for the shares, and not for the counts.", "The d shell of Ba is wide enough to take in part of the neighbours' states, so its weight in the filled states can be too high.", "These states are calculated without spin–orbit coupling, which would split Ba 5p.", "The remaining notes are on the crystal's structure and ground state.", "In our tests on five chlorides and bromides, the gap in r²SCAN with a U was up to 1.5 eV too narrow. We have tested no fluoride, whose gap may be several eV too narrow.", "r²SCAN+U can choose the wrong magnetic order, or give one to a crystal that really has none."], "caution": "The crystal's structure or ground state is in some doubt; see the notes after the results.", "values": {"filled_shells": {"Ba 5p": {"electrons_per_atom": 6.0, "centre_eV": -8.89, "lower_mark_eV": -9.0, "upper_mark_eV": -7.8}, "Co 3d": {"electrons_per_atom": 6.6, "centre_eV": -4.12, "lower_mark_eV": -6.2, "upper_mark_eV": -0.2}, "F 2p": {"electrons_per_atom": 5.7, "centre_eV": -1.9, "lower_mark_eV": -3.7, "upper_mark_eV": -0.7}}, "shares_within_0.3_eV_of_the_valence_band_top_percent": {"F 2p": 64, "Co 3d": 34, "Ba 5d": 1, "the rest": 2}, "shares_within_0.3_eV_of_the_conduction_band_bottom_percent": {"Co 3d": 88, "F 2p": 11}, "shares_of_the_highest_filled_state_percent": {"F 2p": 53, "Co 3d": 45, "the rest": 1}, "shares_of_the_lowest_empty_state_percent": {"Co 3d": 88, "F 2p": 11}}, "structure": {"cell": {"a": 5.543, "b": 10.188, "c": 8.36, "beta": 91.28}, "sites": [["Li", "4e", 0.2324, 0.0772, 0.1944], ["Ba", "4e", 0.3126, 0.6996, -0.005], ["Co", "4e", 0.2242, 0.08, 0.768], ["F", "4e", 0.1037, 0.6309, 0.6863], ["F", "4e", 0.1075, 0.6007, 0.2852], ["F", "4e", 0.1423, 0.0999, 0.5519], ["F", "4e", 0.3234, 0.0909, 0.979], ["F", "4e", 0.3785, 0.2457, 0.2494], ["F", "4e", 0.4819, 0.5023, 0.8156]], "relaxed_in": "r²SCAN+U (U = 2.3 eV on Co)", "starting_structure": "a measured one from the Crystallography Open Database"}, "ground_state": {"method": "r²SCAN+U", "program": "our DFT code", "energy_above_hull_meV_per_atom": 2, "magnetic_order": "antiferromagnetic"}, "notes_on_the_results": {"notes": ["The highest energy at which Ba 5p holds most of the states is −8.73 eV, and the next band begins 2.35 eV above that.", "The remaining notes are on the crystal's structure and ground state.", "The electrons with a U may settle in several states, and this is the lowest that a search found in this cell."]}, "run_times": {"this_property": ["Our DFT code, r²SCAN+U single point with density of states, 2 runs (36 atoms, 45 k-points, 420-point k-mesh for the density of states, spin-polarised): 7.3 to 9.1 min each on 16 vCPUs (AMD EPYC).", "Of these, the runs added for the analysis of the shells (methods run: r²SCAN+U) used 2.4 vCPU-hours.", "Of these, the runs added for the analysis of the band edges (methods run: r²SCAN+U) used 2.0 vCPU-hours.", "A calculation may also rest on runs that weren't added for it."]}}